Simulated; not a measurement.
{"formula": "La8CoRh2Pt", "space_group": "P2/m", "property": "plasma frequency and Fermi velocity", "method": {"name": "r²SCAN", "program": "The DFT code and BoltzTraP2 26.3.1", "known_error": "In our tests on 28 metals, its plasma frequencies missed the measured ones by 13% in the median and were mostly too high, most of all in the magnets Fe and FeSn, at 1.7 and 2.6 times the measured."}, "notes": ["BoltzTraP2 interpolated the bands from 1146 irreducible k-points. The sums over the Fermi surface are at 300 K, without spin–orbit coupling. The plasma frequency is Drude's, unscreened. All electrons are taken to have one mean free path λ, which isn't calculated. Correlations that make electrons heavier are left out.", "These are the figures of the magnetic order that is given, and can change much with that order.", "The remaining notes are on the crystal's structure and ground state.", "r²SCAN puts the magnetic metals Cr, Fe and Co too low in energy beside many of their compounds, so one that has been made can seem unstable, most of all where that element is among its competing phases."], "caution": "The crystal's structure or ground state is in some doubt; see the notes after the results.", "values": {"plasma_frequency_eV": 2.31, "rms_fermi_velocity_1e5_m_per_s": 2.94, "resistivity_times_mean_free_path_1e-16_ohm_m2": 29.6, "lowest_plasma_frequency_eV": 1.94, "highest_plasma_frequency_eV": 2.82, "resistivity_times_mean_free_path_along_best_axis_1e-16_ohm_m2": 21.1, "resistivity_times_mean_free_path_along_worst_axis_1e-16_ohm_m2": 39.5, "spin_polarisation_of_current_percent": -5}, "structure": {"cell": {"a": 6.869, "b": 8.565, "c": 6.57, "beta": 91.03}, "sites": [["La", "2m", 0.2656, 0, 0.6406], ["La", "2n", 0.2675, 0.5, 0.6289], ["La", "4o", 0.2333, 0.2335, 0.1296], ["Co", "1a", 0, 0, 0], ["Rh", "2l", 0.5, 0.2505, 0.5], ["Pt", "1b", 0, 0.5, 0]], "relaxed_in": "r²SCAN", "starting_structure": "a calculated one from the Alexandria database"}, "ground_state": {"method": "r²SCAN", "program": "dft", "energy_above_hull_meV_per_atom": 69, "magnetic_order": "ferromagnetic"}, "notes_on_the_results": {"notes": ["The plasma frequency is 2.82 eV along c, 2.08 along b and 1.94 normal to the bc plane, with a root mean square of 2.31.", "The resistivity times λ is 21.1 × 10⁻¹⁶ Ω m² along c, 34.9 along b and 39.5 along a, with a harmonic mean of 29.6.", "The mean plasma frequency is 1.60 eV for the majority spin and 1.67 eV for the minority spin, which add in squares. In these sums the two spins have 0.34 and 0.42 states per eV and atom, with root-mean-square velocities of 3.02 and 2.88 × 10⁵ m/s. With one relaxation time, the current's spin polarisation is 5%, in favour of the minority spin.", "The remaining notes are on the crystal's structure and ground state.", "DFT often gives a metal weak moments that the real one lacks, so this one's may not be real."]}, "run_times": {"this_property": ["r²SCAN single point with band energies, 9 runs (12 atoms, 224 k-points, spin-polarised): from 1.9 min (bands at 65 k-points) to 3.0 min (bands at 382 k-points) on 16 vCPUs (AMD EPYC), summing to 21 min.", "BoltzTraP2, band interpolation and Boltzmann transport, 4 runs (12 atoms): from 3 s (18 bands, 65 irreducible k-points) to 8 s (18 bands, 1,146 irreducible k-points) on 4 vCPUs (AMD EPYC), summing to 19 s.", "Together these used 5.5 vCPU-hours."]}}